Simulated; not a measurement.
{"formula": "SrMgSF2", "space_group": "P4mm", "property": "Raman spectrum", "method": {"name": "harmonic modes at Γ, from force constants, Born charges and Raman tensors by perturbation theory in r²SCAN, with Placzek's formula for a powder's areas at 532 nm and 300 K, off resonance", "program": "The DFT code, with our own scripts for the modes, their symmetries and their areas", "known_error": "In our tests on 40 insulators, half of 110 measured Raman lines were met within 1.4%, and nine in ten within 7%; the line of largest area was the one that is measured strongest in 8 of 10 crystals (whose spectra we took from memory), and no efficiency was set against a measured one."}, "notes": ["Strongest means of largest area. Widths aren't calculated, and a narrow line may stand taller.", "Only a few kinds of bond are examined in naming a mode's motion, so it may also stretch others.", "Stability away from Γ wasn't calculated.", "The remaining notes are on the crystal's structure and ground state.", "The gap in r²SCAN is typically 20 to 30% too narrow, by our tests."], "values": {"lines_allowed_by_symmetry": 8, "strongest_line_cm-1": 221, "strongest_line_percent_of_area": 35, "strongest_line_efficiency_1e-9_per_cm_per_sr": 8.7, "total_efficiency_1e-9_per_cm_per_sr": 25, "lines": [{"frequency_cm-1": 136, "symmetry": "E", "area_percent_of_strongest": 9, "kinetic_energy_and_motion": "F 43%, Sr 26%, Mg 23%"}, {"frequency_cm-1": 180, "symmetry": "A1", "area_percent_of_strongest": 57, "kinetic_energy_and_motion": "Sr 51%, F 23%, S 19%"}, {"frequency_cm-1": 216, "symmetry": "B1", "area_percent_of_strongest": 25, "kinetic_energy_and_motion": "F 100%"}, {"frequency_cm-1": 221, "symmetry": "E", "area_percent_of_strongest": 100, "kinetic_energy_and_motion": "S 72%, Sr 25%"}, {"frequency_cm-1": 263, "symmetry": "E", "area_percent_of_strongest": 13, "kinetic_energy_and_motion": "F 59%, Mg 39%"}, {"frequency_cm-1": 299, "symmetry": "A1", "area_percent_of_strongest": 28, "kinetic_energy_and_motion": "Mg 47%, F 46%"}, {"frequency_cm-1": 333, "symmetry": "A1", "area_percent_of_strongest": 52, "kinetic_energy_and_motion": "S 57%, Mg 33%"}, {"frequency_cm-1": 386, "symmetry": "E", "area_percent_of_strongest": 5, "kinetic_energy_and_motion": "F 75%, Mg 24%; stretches Mg–F"}], "optical_modes_by_where_symmetry_allows_them": {"Raman": "B1", "Raman and infrared": "3A1 + 4E"}, "mean_electronic_permittivity": 3.06}, "structure": {"cell": {"a": 3.948, "c": 5.602}, "sites": [["Sr", "1a", 0, 0, 0], ["Mg", "1b", 0.5, 0.5, 0.4005], ["S", "1b", 0.5, 0.5, 0.8298], ["F", "2c", 0.5, 0, 0.3096]], "relaxed_in": "r²SCAN", "starting_structure": "a calculated one from the Alexandria database"}, "ground_state": {"method": "r²SCAN", "program": "dft", "energy_above_hull_meV_per_atom": 78, "magnetic_order": "none"}, "notes_on_the_results": {"notes": ["Polar modes are given at their transverse frequencies, with only the Raman area that is scattered within about 15 cm⁻¹ of those. Their longitudinal and oblique waves scatter at other frequencies, up to 462 cm⁻¹, and are left out of the lines, the total and the shares."]}, "run_times": {"this_property": ["r²SCAN DFPT Γ-point phonons, permittivity and Born charges with their ground state (5 atoms, 96 k-points, further k-points of its own for the field's response): 35 s on 4 vCPUs (Intel Xeon).", "r²SCAN DFPT Raman tensors and χ⁽²⁾ with their ground state (5 atoms, 48 k-points, 320-point k-mesh for the density and further k-points of its own for the field's response): 23 s on 16 vCPUs (Intel Xeon).", "Together these used 8.5 vCPU-minutes."]}}